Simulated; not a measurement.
{"formula": "Sr2YTaO6", "space_group": "P2_1/c", "property": "Seebeck coefficient against doping and temperature", "of": {"carriers": "holes"}, "method": {"name": "Boltzmann equation at a constant relaxation time, on HSE06's bands with spin–orbit coupling, as our own script fitted them to its levels and r²SCAN's", "program": "The DFT code and BoltzTraP2 26.3.1", "known_error": "In our only tests with gaps over 1 eV in r²SCAN, on three oxides and TiCoSb, whose gaps reach 2.2 eV, it fell short of all 14 measured coefficients, typically by a third. Our checks add no k-points between the lines that a note describes, so a value can occasionally be off by several times what they show, above all where many bands cross near an edge, as in a supercell."}, "notes": ["Each mass is that of one parabolic band with as many holes and the same conductivity or Seebeck coefficient.", "The values without an axis are for grains of all orientations side by side. In so low a symmetry the axes are the conductivity's principal ones, which are found anew at each doping and temperature.", "While one sign of carrier conducts, the coefficient depends on how the relaxation time changes with energy, and not on its length. The second set of values has scattering in proportion to the density of states, which in doped crystals missed measurements by more, nearly always falling short, and sometimes had the wrong sign.", "Doping only moves the Fermi level in the static crystal's bands, which is crude at 10²¹ per cm³. Phonon drag and polarons are left out, and whether the crystal can be so doped or so heated isn't calculated.", "The remaining notes are on the crystal's structure and ground state.", "In a wide-gap oxide of Ti, V, Nb, Ta, Mo or W, the gap in r²SCAN is typically 0 to 15% below the measured edge of absorption, by our tests."], "caution": "Some of these results are doubtful; see the notes after them.", "structure": {"cell": {"a": 5.808, "b": 5.883, "c": 10.069, "beta": 125.03}, "sites": [["Sr", "4e", 0.258, 0.0362, 0.7497], ["Y", "2a", 0, 0, 0], ["Ta", "2d", 0.5, 0, 0.5], ["O", "4e", 0.1848, 0.0237, 0.2655], ["O", "4e", 0.2678, 0.6973, 0.041], ["O", "4e", 0.3502, 0.226, 0.0447]], "relaxed_in": "r²SCAN", "starting_structure": "a measured one from the Crystallography Open Database"}, "values": {"net_doping_per_cm3": [1e+18, 1e+19, 1e+20, 1e+21], "seebeck_coefficient_microvolt_per_K": {"300 K": [813, 615, 416, 218], "600 K": [871, 673, 474, 276], "900 K": [915, 717, 518, 321]}, "seebeck_coefficient_with_scattering_by_density_of_states_microvolt_per_K": {"300 K": [802, 604, 406, 211], "600 K": [872, 673, 475, 278], "900 K": [915, 717, 519, 321]}, "seebeck_coefficient_by_axis_microvolt_per_K": {"best conducting": {"300 K": [806, 608, 410, 211], "600 K": [858, 660, 461, 263], "900 K": [901, 702, 504, 307]}, "second": {"300 K": [813, 615, 416, 216], "600 K": [868, 670, 472, 274], "900 K": [912, 714, 515, 318]}, "third": {"300 K": [824, 626, 427, 230], "600 K": [891, 693, 494, 297], "900 K": [934, 736, 537, 340]}}, "conductivity_over_relaxation_time_1e18_per_ohm_m_s": {"300 K": [0.0044, 0.044, 0.44, 4.2], "600 K": [0.0033, 0.033, 0.32, 3.1], "900 K": [0.0028, 0.028, 0.28, 2.8]}, "conductivity_over_relaxation_time_by_axis_1e18_per_ohm_m_s": {"best conducting": {"300 K": [0.0055, 0.055, 0.54, 5.1], "600 K": [0.0037, 0.037, 0.37, 3.6], "900 K": [0.003, 0.03, 0.3, 2.9]}, "second": {"300 K": [0.0045, 0.045, 0.45, 4.3], "600 K": [0.0032, 0.032, 0.32, 3.1], "900 K": [0.0028, 0.028, 0.28, 2.7]}, "third": {"300 K": [0.0034, 0.034, 0.34, 3.2], "600 K": [0.0028, 0.028, 0.28, 2.8], "900 K": [0.0027, 0.027, 0.27, 2.7]}}, "fermi_level_below_the_valence_band_top_eV": {"300 K": [-0.19, -0.13, -0.07, -0.01], "600 K": [-0.43, -0.31, -0.19, -0.07], "900 K": [-0.68, -0.51, -0.33, -0.14]}, "conductivity_mass_in_electron_masses": {"300 K": [6.3, 6.3, 6.4, 6.7], "600 K": [8.6, 8.7, 8.7, 9.0], "900 K": [10, 10, 10, 10]}, "seebeck_mass_in_electron_masses": {"300 K": [12, 12, 12, 11], "600 K": [9.3, 9.3, 9.3, 9.1], "900 K": [8.7, 8.7, 8.7, 8.6]}, "highest_power_factor_over_relaxation_time_1e10_W_per_m_K2_s": {"300 K": 20, "600 K": 24, "900 K": 28}, "doping_at_that_power_factor_per_cm3": {"300 K": 1e+21, "600 K": 1e+21, "900 K": 1e+21}, "seebeck_coefficient_at_that_power_factor_microvolt_per_K": {"300 K": 218, "600 K": 276, "900 K": 321}, "gap_of_these_bands_eV": 5.45}, "ground_state": {"method": "r²SCAN", "program": "dft", "energy_above_hull_meV_per_atom": 0, "magnetic_order": "none"}, "notes_on_the_results": {"notes": ["The holes are so heavy that they may hop rather than move in bands, which the calculation assumes.", "The bands are r²SCAN's, corrected by a fit to HSE06's own levels at 38 k-points. Near the edges the fit misses a point that is left out of it by about 4 meV, on average.", "The bands have a gap of 5.45 eV, against a gap of 4.38 eV in r²SCAN with spin–orbit coupling.", "Within 0.3 eV of their top, the valence bands have maxima at a point near k = (0.15, 0, −0.03) (2 valleys), at a point near k = (0.46, 0.37, −0.6) (one valley, 0.01 eV lower), at the zone-boundary point k = (0.5, 0.5, −0.5) (one valley, 0.01 eV lower), at Γ (one valley, 0.06 eV lower) and further off at other points. Here k is in the reciprocal axes of the conventional cell. Valleys with a barrier of under 15 meV between them count as one. Where two bands cross, the interpolation can make the crossing look like a valley.", "The sums count the calculated bands' states within 1.2 eV of the band edges, with BoltzTraP2's limit on the Fermi function's argument (fd._FD_XMAX) set to 60. For the second set, our script finds the mean squared velocity at each energy in bins of 0.005 meV, on up to eight randomly shifted k-meshes.", "BoltzTraP2 interpolated the bands from 672 k-points that symmetry leaves distinct, and misses further points near the edges by about 2 meV. The crystal's lattice planes lie up to 8.2 Å apart, so each k-point near a band edge was put on a line of 12 across the zone, at right angles to those planes. As a check, the sums were repeated with lines of half as many, and with a Fourier series that is smoother from one line to the next, each time with other random shifts. That changes the given tables of Seebeck coefficients and conductivities by 4% or less, with a coefficient's size taken as at least 86 μV/K and at most 500.", "The highest power factor is sought among the dopings of 10¹⁷ to 10²¹ per cm³ that give the coefficient the carriers' own sign, and leave the Fermi level within 0.5 eV of the gap. At 300, 600 and 900 K it is still rising at one of those limits."]}, "run_times": {"this_property": ["r²SCAN+SOC single point with band energies, 12 runs (20 atoms, 36 k-points): from 14 s (bands at 5 k-points) to 96 s (bands at 87 k-points) on 16 vCPUs, summing to 11 min.", "Gaussian-process model of a hybrid's correction to the bands, 3 runs: 2 to 3 s each on 4 vCPUs (AMD EPYC), summing to 7 s.", "HSE06+SOC single point with band energies, 3 runs (20 atoms, 18 k-points, light settings): from 93 s (bands at 9 k-points) to 1.9 min (bands at 12 k-points) on 32 vCPUs (AMD EPYC), summing to 5.3 min.", "BoltzTraP2, band interpolation and Boltzmann transport, 3 runs (20 atoms, 23 bands): from 48 s (672 irreducible k-points) to 55 s (351 irreducible k-points) on 4 vCPUs (Intel Xeon), summing to 2.6 min.", "BoltzTraP2, band interpolation and search for valleys (20 atoms, 23 bands, 244 irreducible k-points): 5 s on 4 vCPUs (Intel Xeon).", "Together these used 5.9 vCPU-hours."]}}